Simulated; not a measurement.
{"formula": "TaNiP", "space_group": "P2_1/m", "property": "electric field gradients and quadrupole couplings", "method": {"name": "r²SCAN", "program": "our DFT code", "known_error": "In our tests on 74 crystals, 83 quadrupole couplings of various elements lay typically 10% from the measured ones, and within 25% four times in five, though small ones can be far off."}, "notes": ["The gradients are for atoms at rest. Vzz is the tensor's principal value of largest size. A coupling is the size of eQVzz/h, for the isotope's tabulated quadrupole moment Q (Stone, IAEA, INDC(NDS)-0833, 2021). A site's number counts its element's sites in the structure's order.", "Spin–orbit coupling is left out, which can move the gradients at and beside Ta. In our tests it moved some heavy elements' by next to nothing, and Bi's in Bi₂Se₃ by over half."], "caution": "Some of these results are doubtful; see the notes after them.", "structure": {"cell": {"a": 6.152, "b": 3.557, "c": 10.533, "beta": 90.9}, "sites": [["Ta", "2e", 0.0251, 0.25, 0.1162], ["Ta", "2e", 0.1391, 0.25, 0.4205], ["Ta", "2e", 0.5321, 0.25, 0.2138], ["Ni", "2e", 0.1353, 0.25, 0.7033], ["Ni", "2e", 0.5177, 0.25, 0.586], ["Ni", "2e", 0.6497, 0.25, 0.9567], ["P", "2e", 0.2736, 0.25, 0.9167], ["P", "2e", 0.7254, 0.25, 0.4142], ["P", "2e", 0.7684, 0.25, 0.7487]], "relaxed_in": "r²SCAN", "starting_structure": "a calculated one from the Alexandria database"}, "values": {"sites": {"Ta1": {"Vzz_1e21_V_per_m2": -7.25, "asymmetry": 0.41, "isotope": "181Ta", "quadrupole_coupling_size_MHz": 556, "highest_NQR_line_MHz": 117}, "Ta2": {"Vzz_1e21_V_per_m2": -12.7, "asymmetry": 0.02, "isotope": "181Ta", "quadrupole_coupling_size_MHz": 973, "highest_NQR_line_MHz": 209}, "Ta3": {"Vzz_1e21_V_per_m2": -14.9, "asymmetry": 0.08, "isotope": "181Ta", "quadrupole_coupling_size_MHz": 1140, "highest_NQR_line_MHz": 244}, "Ni1": {"Vzz_1e21_V_per_m2": 1.9, "asymmetry": 0.03, "Vzz_axis": "along c", "isotope": "61Ni", "quadrupole_coupling_size_MHz": 7.46, "highest_NQR_line_MHz": 3.73}, "Ni2": {"Vzz_1e21_V_per_m2": -1.12, "asymmetry": 0.6, "Vzz_axis": "towards a neighbouring P", "isotope": "61Ni", "quadrupole_coupling_size_MHz": 4.38, "highest_NQR_line_MHz": 2.32}, "Ni3": {"Vzz_1e21_V_per_m2": -1.2, "asymmetry": 0.22, "Vzz_axis": "along a (towards a neighbouring P)", "isotope": "61Ni", "quadrupole_coupling_size_MHz": 4.7, "highest_NQR_line_MHz": 2.37}, "P1": {"Vzz_1e21_V_per_m2": 3.58, "asymmetry": 0.01}, "P2": {"Vzz_1e21_V_per_m2": -4.53, "asymmetry": 0.02}, "P3": {"Vzz_1e21_V_per_m2": -1.42, "asymmetry": 0.27}}}, "ground_state": {"method": "r²SCAN", "program": "our DFT code", "energy_above_hull_meV_per_atom": 59, "magnetic_order": "none"}, "notes_on_the_results": {"notes": ["By Löwdin's projections, Ni1's d orbitals hold 8.87 electrons, and dxy + dx²−y² − (dxz + dyz)/2 − dz² is +0.04, with z along the axis of Vzz; Ni2's d orbitals hold 8.89 electrons, and dxy + dx²−y² − (dxz + dyz)/2 − dz² is 0.00, with z along the axis of Vzz; Ni3's d orbitals hold 8.89 electrons, and dxy + dx²−y² − (dxz + dyz)/2 − dz² is −0.04, with z along the axis of Vzz. These counts move charge from anions to cations, so they compare only between sites with like neighbours, and to about 0.03 electron. A positive imbalance makes Vzz more positive, but uneven p orbitals, which aren't counted, often outweigh it.", "The gradient at Ni1, Ni2 and Ni3 is less sure than the known error says. In our repeats of gradients over 0.3 × 10²¹ V/m² that passed our other checks, our DFT code's and VASP's sizes differed by over a quarter at 17 of 48 sites of Ni and 12 of 44 of Ir, against 4% of all others.", "At Ta1, Ta2, Ta3, P1, P2 and P3, a coarser mesh of k-points may change the gradient by up to a quarter, or by 0.04 × 10²¹ V/m² where it is small.", "The remaining notes are on the crystal's structure and ground state.", "Another structure of this formula, one from the Materials Project in space group Pnma, lies 59 meV per atom below the crystal."]}, "run_times": {"this_property": ["Our DFT code, r²SCAN single point with electric field gradients, 2 runs (18 atoms): 44 s (396 k-points) and 58 s (810 k-points) on 16 vCPUs (Intel Xeon).", "Our DFT code, r²SCAN single point (18 atoms, 396 k-points): 40 s on 16 vCPUs (Intel Xeon).", "Together these used 38 vCPU-minutes."]}}